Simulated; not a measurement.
{"molecule": "FeH2(CO)", "what": "The cross section and rate for the ionisation of carbonyldihydridoiron by electrons, with its polarisability, in the gas", "formula": "CH2FeO", "ligands": {"CO": "carbonyl"}, "about": "Each species is calculated as one molecule in vacuum, in its lowest form found. Molecules are chosen to fill series, and some have never been made.", "series": ["The ions of MH2(CO), in the gas", "The ions of Fe(CO)X2, in the gas", "The ions of FeHₙ(CO), in the gas", "The ions of FeH2(CO)ₙ, in the gas"], "method": {"structure": "The lowest form found of the neutral, a quintet, from starts that the learned potential OrbMol-v2 proposed. It was relaxed in ωB97X-D3(BJ), in PySCF.", "cross_section": "The binary-encounter-Bethe (BEB) model of Kim and Rudd (Phys. Rev. A 50, 3954), a formula with no fitted constant, on the binding and kinetic energies of Hartree–Fock orbitals from PySCF 2.15.1. Those are in def2-TZVP. The level with the largest share (99%) of the orbital that ωB97X-D3(BJ)'s ion lacks is moved to ωB97M-V's vertical ionisation energy, as is any that lies above that, and the others keep Hartree–Fock's energies, which are often too deep. The rates depend strongly on those levels, so they're rougher than the peak. It's the total over all the ions that a collision gives, but leaves out excitation followed by autoionisation. Orbitals of like energies are listed together. Atoms beyond Ne have that basis uncontracted, and SBKJC core potentials, after Huo and Kim (Chem. Phys. Lett. 319, 576). Ionisation from those cores is left out.", "on_G₀W₀'s_levels": "The same sum, on ωB97X-D3(BJ)'s orbitals in that basis, with their binding energies from PySCF's G₀W₀ (density-fitted, by analytic continuation), and with no level moved. Each estimates a band of the photoelectron spectrum, without spin–orbit coupling, though beyond about 20 eV a real band often breaks up into satellites. Levels that DFT puts deeper than 40 eV only keep DFT's energies, and are marked so. A level's make-up is Löwdin's, in the free atoms' orbitals. Each spin has levels of its own, which only roughly stand for the ion's multiplets.", "dipole_and_polarisability": "ωB97M-V without its VV10 term, in PySCF, with all electrons in x2c-TZVPPall and diffuse functions. The polarisability is the electronic part alone, from the dipole in small static fields."}, "checks_against_measurements": ["On 1 measured peak cross section of a transition metal's compound, BEB on Hartree–Fock's levels is off by 0.30 Å² (2.0%), but that is too few to judge. BEB on G₀W₀'s levels is off by 9.7%.", "The rates, and the cross sections away from the peak, aren't checked.", "On 23 measured first photoelectron bands of transition metals' compounds (mostly closed shells), G₀W₀ is off by a mean of 0.25 eV (2.6%) and at most 0.7 eV, which passes the limit of 5% that was set beforehand. Their deeper levels aren't checked.", "On 16 measured polarisabilities (of hydrides, halides, three metallocenes and OsO4), ωB97M-V is off by a mean of 0.31 Å³ (3.6%), which passes the limit of 6% that was set beforehand, as do its trends. It had no case like this one, so this counts as unchecked."], "doubts": ["Some of these results are doubtful; see the notes after them."], "vertical_ionisation_energy_eV": {"ωB97M-V": 9.02, "PBE0-D3(BJ)": 8.85, "r²SCAN-D4": 8.87, "B2GP-PLYP-D3(BJ)": 8.88, "CCSD(T)": 8.81}, "Hartree–Fock_orbitals_[binding_eV,kinetic_eV,electrons]": [[9.4, 19.7, 1], [10.3, 18.5, 1], [10.8, 29.0, 1], [11.8, 18.7, 1], [12.2, 173.8, 1, "moved to the ionisation energy"], [16.5, 190.9, 1], [16.7, 141.8, 1], [18.3, 178.8, 1], [18.5, 200.3, 1], [18.6, 43.8, 1], [18.7, 177.2, 1], [19.1, 54.6, 3], [19.3, 66.9, 1], [20.1, 107.7, 1], [23.6, 71.7, 2], [43.2, 78.9, 2], [67.4, 102.6, 1], [69.2, 102.9, 2], [80.4, 105.1, 2], [82.4, 106.4, 1], [110.2, 55.9, 1], [120.6, 56.9, 1], [311.1, 436.2, 2], [564.1, 794.4, 2]], "BEB_cross_section_Å²": {"10 eV": 0.0764, "12 eV": 0.545, "15 eV": 1.45, "20 eV": 2.68, "30 eV": 4.69, "50 eV": 6.32, "70 eV": 6.74, "100 eV": 6.71, "200 eV": 5.67, "500 eV": 3.61, "1000 eV": 2.28}, "its_peak": {"eV": 82, "Å²": 6.78}, "BEB_rate_coefficient_for_Maxwellian_electrons_m³_per_s": {"kT = 2 eV": {"value": 2.6e-16, "with_the_methods'_highest_and_lowest_ionisation_energies": [2.6e-16, 2.6e-16]}, "kT = 3 eV": {"value": 1.8e-15, "with_the_methods'_highest_and_lowest_ionisation_energies": [1.8e-15, 1.9e-15]}, "kT = 5 eV": {"value": 1.1e-14, "with_the_methods'_highest_and_lowest_ionisation_energies": [1.1e-14, 1.1e-14]}, "kT = 10 eV": {"value": 4.9e-14, "with_the_methods'_highest_and_lowest_ionisation_energies": [4.9e-14, 5e-14]}}, "on_G₀W₀'s_levels": {"G₀W₀_levels_[binding_eV,kinetic_eV,electrons,make-up]": [[8.9, 169.1, 1, "93% Fe 3d"], [9.3, 29.2, 1, "83% H 1s"], [9.8, 35.8, 1, "81% H 1s"], [10.1, 60.5, 1, "45% H 1s, 25% Fe 4s"], [11.2, 33.0, 1, "58% H 1s, 22% Fe 4s"], [11.7, 188.4, 1, "98% Fe 3d"], [12.3, 175.8, 1, "84% Fe 3d"], [13.0, 175.9, 1, "91% Fe 3d"], [13.2, 198.5, 1, "100% Fe 3d"], [13.7, 157.0, 1, "83% Fe 3d"], [16.6, 45.5, 1, "37% C 2s, 32% C 2p"], [17.1, 59.0, 1, "30% C 2s, 28% C 2p"], [18.0, 55.6, 4, "69% O 2p, 28% C 2p"], [20.9, 71.5, 2, "57% O 2p, 20% O 2s"], [37.2, 80.1, 2, "57% O 2s"], [61.8, 102.9, 3, "99% Fe 3p", "DFT's"], [66.8, 104.5, 2, "100% Fe 3p", "DFT's"], [68.0, 105.4, 1, "100% Fe 3p", "DFT's"], [97.4, 55.8, 1, "99% Fe 3s", "DFT's"], [102.4, 56.5, 1, "99% Fe 3s", "DFT's"], [284.4, 435.4, 2, "99% C 1s", "DFT's"], [527.2, 793.7, 2, "100% O 1s", "DFT's"]], "BEB_cross_section_Å²": {"10 eV": 0.0978, "12 eV": 0.578, "15 eV": 1.45, "20 eV": 2.83, "30 eV": 5.03, "50 eV": 6.92, "70 eV": 7.49, "100 eV": 7.57, "200 eV": 6.53, "500 eV": 4.19, "1000 eV": 2.66}, "its_peak": {"eV": 88, "Å²": 7.6}, "BEB_rate_coefficient_for_Maxwellian_electrons_m³_per_s": {"kT = 2 eV": 2.7e-16, "kT = 3 eV": 1.9e-15, "kT = 5 eV": 1.1e-14, "kT = 10 eV": 5.3e-14}, "agreement": "Its first level, at 8.89 eV, is 1% below ωB97M-V's vertical ionisation energy. Its peak is 12% above that on Hartree–Fock's levels, and its rate at kT = 3 eV is 4% above theirs."}, "in_ωB97M-V": {"dipole_moment_D": 3.23, "mean_polarisability_Å³": 7.64}, "atoms_in_ωB97X-D3(BJ)_Å": "Fe 0.000 0.000 0.000; H -1.539 -0.024 0.556; H 0.875 -0.874 -1.071; C 1.131 1.538 0.905; O 1.727 2.356 1.392", "notes_on_the_results": {"doubts": ["The methods disagree on the spin of FeH2(CO): the triplet is lower in r²SCAN-D4 and B2GP-PLYP-D3(BJ), by up to 0.25 eV. The relaxed FeH2(CO) is taken as the quintet in every method."]}, "run_times": ["ωB97X-D3(BJ) relaxations of a neutral species, with its vibrations, and its single points in four functionals and with spin–orbit coupling, and its ions at that structure, its Hartree–Fock orbitals and its dipole in small fields, in PySCF (5 atoms): 868 s on 4 vCPUs (AMD EPYC).", "ωB97X-D3(BJ) single points of a neutral and its cation, with the neutral's Hartree–Fock orbitals and G0W0 levels, in PySCF (5 atoms): 40 s on 4 vCPUs (Intel Xeon)."]}